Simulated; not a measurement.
{"formula": "Ca3CoO6", "space_group": "C2", "property": "orbital make-up of the electronic states", "method": {"name": "r²SCAN+U (U = 2.3 eV on Co), with Löwdin's projections of the states", "program": "our DFT code", "known_error": "In our tests on eleven compounds of Cr to Ni, VASP's U, which acts on other orbitals than our DFT code's, gave the d states 1 to 9 points more of the valence edge, in one made the lowest empty state another band's, and moved the d states' centre up by up to 0.4 eV and the anion's p down by up to 0.6 in the five where those were compared, while another choice of orbitals often changes a share by 10 to 60% of itself."}, "notes": ["Our DFT code projects the states on free atoms' orbitals, made orthogonal by Löwdin's method, and our own script averages over energy, so counts and shares are approximate.", "A shell's centre is the mean energy of the middle 80% of its filled states, over all its element's atoms, and its marks are the means around their 10% and 90% points. Its count includes its share of the bonds, so a formally empty shell has one too.", "What a shell has below the lowest energy that is counted, as in the 2s bands of N, O and F, is left out, so its count can be short.", "Energies are from the valence-band top, and states are counted down to −12 eV. A shell may have gaps between its marks, so its centre is a mean and needn't be a level. Weight in a distant band can pull a mark far out, and the centre too.", "The U lowers the filled states of the shell that it acts on and raises the empty ones, so these figures depend on its size.", "The shares of the highest filled and the lowest empty state are means over any states that are degenerate with them. Those within 0.3 eV can differ, since a flatter band nearby can outweigh that state.", "The rest of the states lies in shells that aren't named, such as most elements' outer s, or in no orbital, as between the atoms. Most metals' empty p shells aren't projected on, so their neighbours' counts and shares take in part of that weight.", "The empty d shell of Ca is projected on for the shares, and not for the counts.", "The d shell of Ca is wide enough to take in part of the neighbours' states, so its weight in the filled states can be too high.", "The remaining notes are on the crystal's structure and ground state.", "In our tests on oxides, the gap in r²SCAN with a U missed measured ones by 0.5 eV on average, and was about as often too wide as too narrow.", "r²SCAN+U can choose the wrong magnetic order, or give one to a crystal that really has none."], "caution": "The crystal's structure or ground state is in some doubt; see the notes after the results.", "structure": {"cell": {"a": 15.101, "b": 8.778, "c": 9.126, "beta": 123.79}, "sites": [["Ca", "2a", 0, 0, 0], ["Ca", "2b", 0, 0.4849, 0.5], ["Ca", "4c", 0.075, 0.6709, 0.2473], ["Ca", "4c", 0.0755, 0.1748, 0.7494], ["Ca", "4c", 0.1721, 0.0254, 0.4953], ["Ca", "4c", 0.1792, 0.527, 0.0037], ["Ca", "4c", 0.2469, 0.697, 0.7474], ["Co", "4c", 0.1249, 0.8441, 0.8819], ["Co", "4c", 0.1322, 0.3481, 0.3815], ["O", "4c", 0.007, 0.9178, 0.2647], ["O", "4c", 0.0155, 0.4242, 0.7782], ["O", "4c", 0.0831, 0.6613, 0.7326], ["O", "4c", 0.0862, 0.188, 0.2328], ["O", "4c", 0.0898, 0.2457, 0.5118], ["O", "4c", 0.0903, 0.7488, 0.0177], ["O", "4c", 0.1549, 0.9439, 0.7213], ["O", "4c", 0.1608, 0.0244, 0.0124], ["O", "4c", 0.1605, 0.5136, 0.5092], ["O", "4c", 0.1694, 0.4514, 0.2358], ["O", "4c", 0.2336, 0.7734, 0.485], ["O", "4c", 0.2413, 0.2813, 0.9931]], "relaxed_in": "r²SCAN+U (U = 2.3 eV on Co)", "starting_structure": "a calculated one from the Materials Project"}, "values": {"filled_shells": {"Co 3d": {"electrons_per_atom": 6.8, "centre_eV": -4.59, "lower_mark_eV": -6.4, "upper_mark_eV": -1.4}, "O 2p": {"electrons_per_atom": 5.0, "centre_eV": -2.09, "lower_mark_eV": -4.4, "upper_mark_eV": -0.5}}, "shares_within_0.3_eV_of_the_valence_band_top_percent": {"O 2p": 89, "Co 3d": 6, "Ca 3d": 3, "the rest": 2}, "shares_within_0.3_eV_of_the_conduction_band_bottom_percent": {"O 2p": 80, "Co 3d": 14, "Ca 3d": 4, "the rest": 3}, "shares_of_the_highest_filled_state_percent": {"O 2p": 90, "Co 3d": 7, "Ca 3d": 2, "the rest": 2}, "shares_of_the_lowest_empty_state_percent": {"O 2p": 83, "Co 3d": 8, "Ca 3d": 5, "the rest": 4}, "other_spins_edge_below_the_valence_band_top_eV": 0.12, "other_spins_edge_above_the_conduction_band_bottom_eV": 0.8, "top_and_bottom_have_opposite_spins": false}, "ground_state": {"method": "r²SCAN+U", "program": "our DFT code", "energy_above_hull_meV_per_atom": 168, "magnetic_order": "ferromagnetic", "kind_of_order_is_decided_in_this_method": false}, "notes_on_the_results": {"notes": ["The remaining notes are on the crystal's structure and ground state.", "The magnetic order is undecided, since the lowest states are too close to rank with confidence.", "The gap depends on the order: in r²SCAN+U and on the same k-points, another state, with opposed spins and no net moment, has a gap that is 0.06 eV wider.", "The electrons with a U may settle in several states, and this is the lowest that a search found in this cell."]}, "run_times": {"this_property": ["Our DFT code, r²SCAN+U single point with density of states, 2 runs (40 atoms, 5×5×5 k-mesh, 9×9×9 k-mesh for the density of states, spin-polarised): 15 to 16 min each on 16 vCPUs (AMD EPYC).", "Of these, the runs added for the analysis of the shells (methods run: r²SCAN+U) used 4.0 vCPU-hours.", "Of these, the runs added for the analysis of the band edges (methods run: r²SCAN+U) used 4.3 vCPU-hours.", "A calculation may also rest on runs that weren't added for it."]}}